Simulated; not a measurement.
{"formula": "Cu2SiS3", "space_group": "Cmc2_1", "property": "surface energy and band edges", "of": {"face": "(1 1 0)", "termination": "CuSiS2, with Cu2S2 at 1.84 Å beneath it as cut"}, "method": {"name": "r²SCAN on a slab, with HSE06 for the band edges that are marked so", "program": "dft", "known_error": "In our tests on ten faces, ionisation energies were on average 0.4 eV off in HSE06 and 0.8 in r²SCAN, and up to 1.1 and 1.7 too low (MgO), and seven faces' affinities 0.3 and 0.4 eV off on average, and up to 0.9 and 1.2; the surface energy is untested."}, "notes": ["The band edges are the crystal's own, and leave out the face's states in the gap.", "The cut breaks 5.2 Cu–S (2.31 Å) and 5.2 Si–S (2.20 Å) bonds per nm², for the two new faces together.", "The slab is bare and stoichiometric. A learned potential (PET-OMat) chose its cut and starting positions, from which r²SCAN relaxed it, with its middle held. A reconstruction may have been missed.", "The remaining notes are on the crystal's structure and ground state.", "r²SCAN puts Cu's and Ag's filled d levels too high, so such a compound's gap is typically 0.6 to 1.1 eV too narrow, and can close."], "structure": {"cell": {"a": 10.91, "b": 6.352, "c": 6.043}, "sites": [["Cu", "8b", 0.1614, 0.1637, 0], ["Si", "4a", 0, 0.3309, 0.4711], ["S", "4a", 0, 0.3449, 0.8428], ["S", "8b", 0.1616, 0.1771, 0.3749]], "relaxed_in": "r²SCAN", "starting_structure": "a calculated one from the Materials Project", "slab": {"atoms": 36, "thickness_A": 16.5, "surface_cell": {"a": 6.04, "b": 6.31, "gamma": 90.0}}}, "values": {"surface_energy_J_per_m2": 0.46, "ionisation_energy_eV": 5.29, "electron_affinity_eV": 3.75, "ionisation_energy_hse06_eV": 5.95, "electron_affinity_hse06_eV": 3.56, "gap_at_face_eV": 1.42, "empty_surface_states_below_conduction_bottom_eV": 0.12, "tensile_surface_stress_averaged_over_directions_N_per_m": 0.0, "outer_atoms_move_out_from_slab_middle_A": {"Cu": -0.52, "Si": -0.54, "S": 0.13}}, "ground_state": {"method": "r²SCAN", "program": "dft", "energy_above_hull_meV_per_atom": 8, "magnetic_order": "none"}, "run_times": {"this_property": ["The learned potential PET-OMat, first guess at the structure, which DFT may not use (12 atoms): 8 s on 4 vCPUs (Intel Xeon).", "The learned potential PET-OMat, screening and relaxations of candidate slabs, 3 runs (at most 128 atoms): from 30 s (1 face) to 4.4 min (12 faces) on 16 vCPUs (Intel Xeon), summing to 5.7 min.", "r²SCAN relaxation in a fixed cell, 6 runs (cell with vacuum): from 24 s (24 atoms, 9 k-points, 3 steps) to 4.3 min (72 atoms, 6 k-points, 5 steps) on 16 vCPUs, summing to 10 min.", "r²SCAN single point, 10 runs: from 21 s (12 atoms, 64 k-points) to 5.0 min (48 atoms, 8 k-points, cell with vacuum) on 4 vCPUs, summing to 15 min.", "r²SCAN single point, 2 runs (cell with vacuum): 33 s (36 atoms, 16 k-points) and 2.1 min (72 atoms, 8 k-points) on 16 vCPUs (AMD EPYC).", "r²SCAN single point with band energies, 3 runs (cell with vacuum): from 44 s (36 atoms, 16 k-points, bands at 16 k-points) to 3.9 min (72 atoms, 8 k-points, bands at 14 k-points) on 16 vCPUs (AMD EPYC), summing to 5.5 min.", "r²SCAN single point with band energies, 2 runs (12 atoms, bands at 1 k-point): 15 s (36 k-points) and 24 s (60 k-points) on 4 vCPUs.", "HSE06 single point with band energies (12 atoms, 60 k-points, bands at 3 k-points): 1.7 min on 16 vCPUs (AMD EPYC).", "HSE06 single point, 3 runs (4 k-points, cell with vacuum): from 97 s (24 atoms) to 11 min (48 atoms) on 16 vCPUs (AMD EPYC), summing to 16 min.", "Together these used 12 vCPU-hours.", "These runs were for 3 cuts of its faces together."]}}